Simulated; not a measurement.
{"formula": "Mn6SiB2", "space_group": "Immm", "property": "altermagnetism and spin splitting", "method": {"name": "r²SCAN", "program": "dft", "known_error": "Its classing of a given order agreed with a second analysis for all 137 antiferromagnets in our tests, so it is as sure as the calculated order and structure."}, "notes": ["These values belong to the calculated collinear order, which may well not be the real one, and another order would have others.", "The remaining notes are on the crystal's structure and ground state.", "r²SCAN can give a metal moments that are too large, or that the real one lacks, and can choose the wrong order."], "structure": {"cell": {"a": 6.868, "b": 7.134, "c": 7.691}, "sites": [["Mn", "8l", 0, 0.2061, 0.2436], ["Mn", "8m", 0.3035, 0, 0.3215], ["Mn", "8n", 0.2866, 0.1946, 0], ["Si", "2a", 0, 0, 0], ["Si", "2c", 0.5, 0.5, 0], ["B", "4g", 0, 0.3728, 0], ["B", "4j", 0.5, 0, 0.1172]], "relaxed_in": "r²SCAN", "starting_structure": "a calculated one from the Alexandria database"}, "values": {"is_altermagnet": false, "largest_spin_moment_within_a_sphere_μB": 2.95, "best_other_order_less_best_altermagnet_meV_per_magnetic_atom": -62}, "ground_state": {"method": "r²SCAN", "program": "dft", "energy_above_hull_meV_per_atom": 85, "magnetic_order": "antiferromagnetic"}, "notes_on_the_results": {"notes": ["In the calculated order, spins are opposed in all of the Mn1–Mn3 pairs at 2.56 Å and in all at 2.72 Å. An element's sites are numbered as they come in the structure. The real crystal's pattern can be another.", "It isn't an altermagnet, since a translation takes one spin's atoms to the other's, which makes the two spins' bands the same at every k-point. Of the orders that were searched, the best altermagnet lies 62 meV per magnetic atom higher."]}}